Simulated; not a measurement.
{"formula": "LiMnPaS4", "space_group": "Imma", "property": "magnetic ground state among collinear orders", "method": {"name": "r²SCAN", "program": "dft", "known_error": "On insulators without a U in our tests, it told rightly whether a magnet has a net moment or is an antiferromagnet in 124 of 135, missed measured ordered moments by 0.4 μB on average, and gave an order to 9 of 22 that really have none. Its competing phases and elements may have used any of our builds. Put on one zero, their energies agreed within 0.13 meV per atom in nine of ten, but about one magnetic run in fifty ended in another state."}, "notes": ["The moments are spins alone, and a site's is that within a sphere whose radius is about 0.4 of its atom's shortest bond.", "The values with spin–orbit coupling rest on a further run, with no atom moved and the spins started along c. All the others leave it out.", "Few compounds of Pa have been made, so a missing competing phase is likelier than usual.", "With spin–orbit coupling a gap in r²SCAN is usually too narrow, so it needn't be nearer the real one than the gap without."], "caution": "Some of these results are doubtful; see the notes after them.", "structure": {"cell": {"a": 7.475, "b": 8.151, "c": 10.316}, "sites": [["Li", "4e", 0, 0.25, 0.6532], ["Mn", "4c", 0.25, 0.25, 0.25], ["Pa", "4a", 0, 0, 0], ["S", "8h", 0, 0.0325, 0.2502], ["S", "8i", 0.2337, 0.25, 0.9941]], "relaxed_in": "r²SCAN", "starting_structure": "a calculated one from the Alexandria database"}, "values": {"magnetic_order": "antiferromagnetic", "kind_of_order_is_decided_in_this_method": true, "net_moment_μB_per_formula_unit": 0.0, "site_moments_μB": {"Mn": [4.3, -4.3]}, "with_spin_orbit": {"sizes_of_spin_moments_μB": {"Mn": 4.3}}, "without_it_on_the_same_k_points": {"sizes_of_spin_moments_μB": {"Mn": 4.3}}, "list_of_orders": [{"order": "the ground state's order (spins opposed in all of the Mn–Mn pairs at 3.74 Å and none at 6.57 Å)", "energy_meV_per_magnetic_atom": -15.2}, {"order": "spins opposed in none of the Mn–Mn pairs at 3.74 Å and all at 6.57 Å", "energy_meV_per_magnetic_atom": -11.0}, {"order": "spins opposed in all of the Mn–Mn pairs at 3.74 Å and half at 6.57 Å", "energy_meV_per_magnetic_atom": -10.6}, {"order": "spins opposed in half of the Mn–Mn pairs at 3.74 Å and half at 6.57 Å", "energy_meV_per_magnetic_atom": -9.1}, {"order": "parallel spins", "energy_meV_per_magnetic_atom": 0}]}, "ground_state": {"method": "r²SCAN", "program": "dft", "energy_above_hull_meV_per_atom": 9}, "notes_on_the_results": {"notes": ["By their coarse meshes of k-points, the list's energies can be several meV off.", "Spins are opposed in all of the Mn–Mn pairs at 3.74 Å. The spins form alternating (100) layers, 3.7 Å apart.", "This is the lowest state found from seven collinear starts. The list's distances and energies, per Mn, are from rougher runs with fewer k-points, on the structure relaxed from parallel spins. With the full k-points, and relaxed only where that promised a gain, this state lies 15.2 meV per Mn below parallel spins. Relaxing this order promised next to no gain, so its structure is the one to which the parallel start relaxed. The list leaves out further states, from −6.2 up.", "Without a U, the gap in r²SCAN of a compound with moments on an open d shell can be several times too narrow."]}}